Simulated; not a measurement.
{"formula": "FeAuCl5", "space_group": "P-1", "property": "relaxed structure and formation energy", "method": {"name": "r²SCAN+U+rVV10 (U = 2.5 eV on Fe)", "program": "dft", "known_error": "On oxides and halides with a U in our tests, it missed measured formation enthalpies by 0.03 eV per atom and volumes by 2% on average. Its competing phases and elements may have used any of our builds. Put on one zero, their energies agreed within 0.13 meV per atom in nine of ten, but about one magnetic run in fifty ended in another state."}, "notes": ["The values with spin–orbit coupling rest on a further run, with no atom moved and the spins started along c. All the others leave it out.", "The hull is built from a list of measured and predicted phases of these elements, in the same method. Most of those were relaxed by a learned potential and then loosely by DFT, which in a few left the potential's cell as it was.", "The energies of the metals with a U, and of O₂, F₂ and Cl₂, each have a shift that is fitted to measured formation enthalpies.", "A label such as Au1 counts that element's sites, in the structure's order.", "The formation energy is relative to Fe's fitted energy, fcc Au and Cl₂'s fitted energy.", "Our list of phases has no other structure of this formula, so none was compared.", "r²SCAN+U+rVV10 can choose the wrong magnetic order, or give one to a crystal that really has none."], "caution": "Some of these results are doubtful; see the notes after them.", "structure": {"cell": {"a": 6.552, "b": 6.91, "c": 8.925, "alpha": 74.87, "beta": 70.07, "gamma": 82.51}, "sites": [["Fe", "2i", 0.4584, 0.1996, 0.2358], ["Au", "1a", 0, 0, 0], ["Au", "1g", 0, 0.5, 0.5], ["Cl", "2i", 0.0379, 0.2848, 0.7569], ["Cl", "2i", 0.1738, 0.7814, 0.8275], ["Cl", "2i", 0.309, 0.935, 0.4057], ["Cl", "2i", 0.3732, 0.4547, 0.3706], ["Cl", "2i", 0.3811, 0.263, 0.0108]], "relaxed_in": "r²SCAN+U+rVV10 (U = 2.5 eV on Fe)", "before_relaxation": {"source": "a calculated one from the Alexandria database", "space_group": "C2/c", "cell": {"a": 9.221, "b": 11.346, "c": 9.296, "beta": 116.4}, "sites": [["Fe", "4e", 0, 0.1688, 0.25], ["Au", "4c", 0.25, 0.25, 0], ["Cl", "4e", 0, 0.7114, 0.25], ["Cl", "8f", 0.1137, 0.3095, 0.1526], ["Cl", "8f", 0.178, 0.0652, 0.4408]]}}, "values": {"formation_energy_eV_per_atom": -0.666, "energy_above_hull_meV_per_atom": 84, "band_gap_eV": 0.0, "states_at_fermi_level_per_eV_per_atom": 0.04, "unenhanced_sommerfeld_coefficient_mJ_per_K2_per_mol_of_atoms": 0.1, "density_g_per_cm3": 3.9, "volume_Å3_per_atom": 26.16, "magnetic_order": "antiferromagnetic", "kind_of_order_is_decided_in_this_method": true, "net_moment_μB_per_formula_unit": 0.0, "formation_energy_with_spin_orbit_eV_per_atom": -0.666, "band_gap_with_spin_orbit_eV": 0.0, "states_at_fermi_level_with_spin_orbit_per_eV_per_atom": 0.04, "dimensions_of_bonding": 2, "is_polar": false, "nearest_neighbours_Å": {"Fe–Cl": 2.15, "Au–Cl": 2.34}, "neighbours": {"Fe": "4 Cl (1 at 2.15, 1 at 2.16 and 2 at 2.29 Å) [FeCl₄ tetrahedron, angles 94 to 118°]", "Au1 and Au2": "4 Cl at 2.34 to 2.48 Å [AuCl₄ square]", "Cl1": "2 Au at 2.46 and 2.48 Å (162° apart)", "Cl2 and Cl4": "1 Fe at 2.29 Å and 1 Au at 2.34 to 2.35 Å (Fe–Cl–Au 108 to 113°)", "Cl3 and Cl5": "1 Fe at 2.15 to 2.16 Å"}, "shortest_distances_of_other_pairs_Å": {"Fe–Au": 3.75}, "lowest_mixture_of_other_formulas": [{"formula": "FeCl3", "space_group": "R-3", "share_of_atoms": 0.571, "formation_energy_eV_per_atom": -1.054, "structure_is_from": "the Materials Project"}, {"formula": "AuCl2", "space_group": "P-1", "share_of_atoms": 0.429, "formation_energy_eV_per_atom": -0.347, "structure_is_from": "the Materials Project"}], "energy_above_that_mixture_meV_per_atom": 84}, "notes_on_the_results": {"notes": ["DFT reaches this structure both by itself and after a learned potential has taken the relaxation's first steps. No distortion of lower symmetry was looked for, except any that an order of spins or orbitals brings, so the crystal may be unstable against one.", "The states at the Fermi level are averaged over about 0.1 eV. Its bands overlap so little that this average may be what gives it most of them, so they and the Sommerfeld coefficient are only rough.", "The crystal's relaxation began in space group C2/c with 14 atoms in the primitive cell, and didn't keep that symmetry.", "Through its 4 Cl, Fe shares corners with 2 Au. Through its 4 Cl, each Au shares corners with 2 Fe and 2 Au (Au–Cl–Au 162°).", "The strongest bonds, judged by their lengths, form layers, and the shortest contact between those is Au–Cl at 3.31 Å.", "Occupations of the d shells' natural orbitals, out of 1 for each spin, with U = 2.5 eV on Fe: Fe, majority 1.00 × 3, 0.99 × 2 and minority 0.27, 0.24, 0.23, 0.15, 0.11.", "The electrons with a U may settle in several states, and this is the lowest that a search found in this cell.", "Any gap is under 0.05 eV, as the valence and conduction bands touch or nearly do.", "With spin–orbit coupling any gap is at most 0.05 eV.", "The crystal comes out as a metal with its U, which suits insulators: a U favours moments, and an order of charges or orbitals that would open a gap can be missed."]}, "run_times": {"relaxation_and_ground_state": ["The learned potential PET-OMat, first guess at the structure, which DFT may not use (14 atoms): 8 s on 4 vCPUs (AMD EPYC).", "r²SCAN+U+rVV10 single point, 6 runs (14 atoms): from 11 s to 21 s (both of those: 24 k-points, spin-polarised) on 4 vCPUs, summing to 95 s.", "r²SCAN+U+rVV10 single point, 46 runs: from 7 s (14 atoms, 36 k-points, spin-polarised) to 77 s (28 atoms, 36 k-points, spin-polarised, light settings) on 16 vCPUs, summing to 16 min.", "r²SCAN+U+rVV10 search for the lowest filling of the orbitals, 4 runs (spin-polarised, light settings): from 35 s (14 atoms, 9 k-points) to 85 s (14 atoms, 12 k-points) on 4 vCPUs, summing to 4.0 min.", "r²SCAN+U+rVV10 relaxation, 12 runs (spin-polarised): from 7 s (14 atoms, 45 k-points, 2 steps) to 7.9 min (14 atoms, 280 k-points, 9 steps) on 16 vCPUs, summing to 27 min.", "r²SCAN+U+rVV10 relaxation, 2 runs (28 atoms, spin-polarised): 32 min (64 k-points, 11 steps) and 44 min (140 k-points, 10 steps) on 32 vCPUs.", "r²SCAN+U+rVV10 single point, 2 runs (28 atoms, spin-polarised): 3.8 min (64 k-points) and 6.3 min (140 k-points) on 32 vCPUs (Intel Xeon).", "r²SCAN+U+rVV10 single point with band energies, 3 runs (28 atoms, 150 k-points, spin-polarised): from 97 s (bands at 47 k-points) to 3.3 min (bands at 89 k-points) on 16 vCPUs, summing to 6.6 min.", "r²SCAN+U+rVV10 single point with density of states (28 atoms, 30 k-points, 240-point k-mesh for the density of states, spin-polarised): 88 s on 16 vCPUs (Intel Xeon).", "r²SCAN+U+rVV10+SOC single point with density of states (28 atoms, 30 k-points, 240-point k-mesh for the density of states): 3.1 min on 16 vCPUs (AMD EPYC).", "r²SCAN+U+rVV10+SOC single point with band energies (28 atoms, 30 k-points, bands at 15 k-points): 2.9 min on 16 vCPUs (AMD EPYC).", "Together these used 61 vCPU-hours."]}}